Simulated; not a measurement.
{"material": "amorphous SiO₂/largely crystalline HfO₂ with an oxide layer of 50% La and 50% Ra", "family": "dipole layers between amorphous silica and largely crystalline hafnia", "design": {"dopant": "La", "codopant": "Ra", "share": 50}, "added_cations_1e14_per_cm2": {"La": 3.63, "Ra": 3.63}, "method": "Learned potentials made this structure. NEP89 quenched the two films, and PET-MAD relaxed them, and then, with every mass set to 25 u, melted the middle of the stack at 5000 K, held it at 3200 K for 4.5 ps, cooled it to 1400 K in 9 ps and then to 100 K, and relaxed it. r²SCAN at 500 eV (PAW, Γ point, dipole correction) then relaxed it for up to 12 steps, towards 0.12 eV/Å. Atoms tagged 0 stayed where the potentials put them, and those tagged 2 moved as one body. The undoped stacks' and crystalline oxides' values were calculated beforehand in the DFT code, with the same PAW files. A threshold shift is the vacuum step of a blank, which is the same stack with a layer of HfO₂, less this stack's.", "check_against_measurements": "This method missed its check: for six elements, differences between mean shifts were 0.32 V off, where 0.25 was allowed and predicting no change gives 0.44. That supports a large change's direction, and not its size. The other quantities are unchecked. No measured shift was compared for Ra.", "limits": "There is no silicon channel, gate metal or fixed charge, and the layer was put at the interface by hand. The potentials have no explicit long-range electrostatics. PET-MAD's energies favour large dipoles more than r²SCAN's do, so it probably exaggerates differences between layers. The slab's free faces can set its gap. The melt's height is fixed by an assumed volume for each oxide, which the added thickness mostly repeats.", "note": "This is one small glass. Its step scatters from glass to glass by 0.6 to 1.2 V, depending on the layer, so only the mean of many is a prediction. A state's shares are as the DFT code divides it among the atoms, and another division would give other shares.", "zero_of_the_shifts": "The blank only adds HfO₂ to HfO₂, which should shift nothing, yet its vacuum step lies 0.26 ± 0.05 V from that of the stack with no layer, for an unknown cause. So the zero of these shifts is unsure by about that much, and those from the blank were mostly more negative than the measured ones.", "threshold_shift_of_all_cells_V": {"mean": -1.103, "standard_error": 0.084, "cells": 127, "mean_from_the_stack_with_no_layer": -0.842}, "r2SCAN": {"vacuum_step_hafnia_less_silica_eV": 0.258, "slab_gap_eV": 3.436, "highest_filled_state_shares": {"O": 0.94, "Si": 0.0, "Hf": 0.05, "La": 0.0, "Ra": 0.01}, "lowest_empty_state_shares": {"O": 0.52, "Si": 0.05, "Hf": 0.03, "La": 0.2, "Ra": 0.2}, "threshold_shift_V": -1.935, "largest_force_left_eV_per_angstrom": 0.113, "dopants": {"La": {"effective_coordination_number": 3.75, "oxygen_bond_angstrom": 2.285, "share_of_its_oxygens_on_Si": 0.73, "share_of_its_oxygens_on_Hf": 0.33}, "Ra": {"effective_coordination_number": 5.5, "oxygen_bond_angstrom": 2.742, "share_of_its_oxygens_on_Si": 0.38, "share_of_its_oxygens_on_Hf": 0.71}}, "Si_O_Si_bridges": 42, "oxygens_on_one_Si": 12, "O_O_bonds": 0}, "structure_from_the_learned_potentials": {"cell_angstrom": [10.5, 10.5, 30.0], "elements": "O O O O Si O O Si Si Si O O Si O O O O Si Si O O O O O Si Si O Si O O O O O Si Si Si O Si Si Si Si O O O O O O Si O O O O O O O O O O Si Si Si O O Si O O Si O O O Si O O O Hf O O Hf O O O Hf O O Hf O Hf Hf O O O O Hf Hf Hf O O O Hf Hf O O O O O O O Hf Hf Hf Hf O O Hf Hf O O O O Hf O O Hf Hf O Hf O Hf O O O Hf O O O O O O Hf O O O O O La Ra Ra Ra O O O La O O O O La O La O Ra O", "tags": "010010111110011101101110100110101000000001110010011010100001000001101110212112121222212221121112211222222211111112221111121121121212121222221211111111111111111111", "positions_angstrom": [[6.782, 2.084, 7.572], [8.913, 8.808, 10.689], [2.41, 1.189, 8.369], [6.141, 0.869, 5.332], [1.305, 3.752, 12.117], [6.708, 7.78, 6.6], [5.694, 7.76, 11.972], [8.638, 10.183, 11.472], [10.173, 4.977, 9.858], [4.073, 8.533, 14.627], [0.154, 2.584, 12.269], [4.824, 8.987, 5.453], [7.979, 6.825, 7.019], [1.666, 0.611, 13.382], [4.712, 6.027, 10.148], [1.073, 4.582, 10.693], [10.348, 5.186, 8.254], [2.395, 0.453, 9.821], [8.654, 7.417, 9.933], [9.706, 1.882, 7.974], [1.108, 0.725, 10.753], [3.306, 9.613, 15.56], [8.969, 4.105, 10.412], [5.014, 4.557, 7.769], [4.826, 2.125, 10.628], [10.426, 5.354, 6.638], [1.465, 5.712, 6.187], [0.578, 0.993, 12.284], [2.196, 9.337, 9.429], [2.702, 5.34, 8.464], [9.988, 6.556, 10.354], [10.083, 3.88, 6.082], [9.677, 0.176, 12.64], [9.359, 0.531, 8.809], [7.016, 2.098, 5.959], [4.957, 0.007, 6.06], [5.346, 5.989, 5.51], [6.513, 0.741, 8.429], [1.21, 9.049, 8.092], [5.143, 7.518, 6.12], [9.977, 2.309, 6.428], [7.306, 6.667, 10.322], [7.518, 8.367, 13.996], [0.973, 4.888, 13.275], [9.336, 6.486, 6.143], [7.905, 10.429, 8.448], [3.67, 0.925, 10.689], [2.366, 6.455, 7.337], [0.948, 1.643, 6.093], [5.441, 2.342, 12.103], [6.025, 1.35, 9.83], [7.331, 5.355, 7.208], [7.126, 10.106, 12.051], [8.602, 1.874, 5.619], [4.196, 3.45, 9.886], [1.222, 7.476, 7.883], [6.362, 3.542, 5.559], [3.753, 7.246, 6.983], [2.174, 0.802, 6.773], [5.992, 6.345, 11.203], [5.979, 4.816, 6.489], [10.334, 9.829, 8.368], [5.356, 10.391, 7.658], [4.13, 4.898, 9.085], [1.809, 9.721, 6.745], [2.746, 3.175, 12.391], [0.069, 4.478, 14.671], [3.577, 0.885, 5.953], [9.016, 0.871, 10.385], [6.332, 5.118, 12.158], [6.447, 8.866, 12.962], [8.545, 7.534, 8.338], [7.58, 5.748, 22.841], [2.355, 4.763, 17.403], [2.328, 6.867, 23.138], [9.316, 1.639, 21.029], [5.666, 7.255, 21.023], [9.33, 1.615, 23.139], [7.67, 9.795, 18.716], [7.578, 8.274, 22.649], [0.512, 8.246, 12.613], [4.078, 4.283, 24.238], [4.07, 3.026, 22.655], [5.828, 8.239, 24.601], [2.328, 1.618, 23.139], [3.995, 0.212, 19.637], [5.83, 6.865, 23.133], [4.077, 9.532, 24.236], [2.331, 5.433, 24.668], [4.059, 2.682, 18.472], [5.802, 1.988, 20.89], [0.575, 8.273, 22.652], [6.129, 0.489, 19.034], [2.643, 2.775, 17.016], [0.427, 0.578, 20.268], [5.832, 5.431, 24.662], [0.576, 3.024, 22.657], [3.014, 7.682, 13.698], [8.78, 5.72, 19.408], [5.829, 1.616, 23.138], [9.329, 2.988, 24.61], [2.326, 8.24, 24.607], [5.828, 0.18, 24.664], [2.33, 0.182, 24.666], [4.078, 0.501, 22.846], [7.578, 3.023, 22.654], [2.075, 7.335, 16.7], [4.284, 8.723, 20.649], [7.759, 8.582, 20.414], [0.803, 3.776, 20.561], [3.827, 2.248, 20.389], [0.572, 2.359, 19.114], [4.114, 8.183, 18.74], [0.578, 9.529, 24.236], [7.579, 9.528, 24.235], [9.329, 0.178, 24.666], [7.453, 7.18, 19.01], [2.472, 7.431, 20.963], [7.069, 4.603, 19.62], [0.722, 6.055, 17.518], [1.504, 9.591, 19.352], [7.579, 0.499, 22.848], [0.602, 7.9, 20.259], [3.323, 9.811, 17.73], [9.328, 8.237, 24.604], [7.695, 2.962, 20.537], [2.788, 3.978, 20.518], [7.58, 4.282, 24.234], [2.084, 1.465, 21.081], [9.328, 5.431, 24.664], [7.428, 2.002, 18.79], [0.579, 4.28, 24.241], [9.264, 7.028, 20.992], [5.828, 2.991, 24.606], [0.718, 5.606, 19.644], [0.579, 0.497, 22.846], [0.581, 5.746, 22.848], [2.327, 2.99, 24.611], [9.331, 6.865, 23.134], [4.07, 8.276, 22.652], [9.701, 9.48, 20.565], [4.078, 5.75, 22.847], [2.116, 0.86, 17.132], [6.093, 9.76, 20.706], [3.061, 5.735, 15.278], [7.077, 8.225, 16.615], [9.272, 2.438, 17.004], [0.641, 9.036, 14.96], [9.31, 4.222, 20.723], [9.421, 4.943, 17.664], [5.094, 9.513, 13.718], [1.808, 7.28, 11.573], [0.272, 5.894, 15.458], [0.891, 3.354, 15.548], [4.818, 7.366, 15.481], [10.217, 7.533, 18.433], [7.831, 3.463, 12.245], [9.09, 3.965, 14.263], [3.789, 1.576, 13.732], [5.221, 10.386, 17.346], [4.543, 5.58, 19.252], [3.751, 3.128, 15.447]]}, "structure_after_r2SCAN": {"cell_angstrom": [10.5, 10.5, 30.0], "elements": "O O O O Si O O Si Si Si O O Si O O O O Si Si O O O O O Si Si O Si O O O O O Si Si Si O Si Si Si Si O O O O O O Si O O O O O O O O O O Si Si Si O O Si O O Si O O O Si O O O Hf O O Hf O O O Hf O O Hf O Hf Hf O O O O Hf Hf Hf O O O Hf Hf O O O O O O O Hf Hf Hf Hf O O Hf Hf O O O O Hf O O Hf Hf O Hf O Hf O O O Hf O O O O O O Hf O O O O O La Ra Ra Ra O O O La O O O O La O La O Ra O", "tags": "010010111110011101101110100110101000000001110010011010100001000001101110212112121222212221121112211222222211111112221111121121121212121222221211111111111111111111", "positions_angstrom": [[6.782, 2.084, 7.572], [8.728, 8.797, 10.684], [2.41, 1.189, 8.369], [6.141, 0.869, 5.332], [1.18, 3.736, 12.035], [6.708, 7.78, 6.6], [5.644, 7.83, 11.845], [8.516, 10.201, 11.433], [10.078, 4.952, 9.832], [3.87, 8.577, 14.422], [-0.007, 2.603, 12.183], [4.824, 8.987, 5.453], [7.979, 6.825, 7.019], [1.5, 0.679, 13.312], [4.639, 6.093, 10.082], [0.978, 4.516, 10.59], [10.348, 5.186, 8.254], [2.347, 0.463, 9.823], [8.576, 7.395, 9.939], [9.706, 1.882, 7.974], [1.02, 0.786, 10.662], [3.048, 9.722, 15.216], [8.836, 4.075, 10.249], [5.014, 4.557, 7.769], [4.763, 2.106, 10.659], [10.426, 5.354, 6.638], [1.465, 5.712, 6.187], [0.44, 1.018, 12.191], [2.203, 9.348, 9.402], [2.702, 5.34, 8.464], [9.886, 6.516, 10.372], [10.083, 3.88, 6.082], [9.532, 0.219, 12.604], [9.359, 0.531, 8.809], [7.016, 2.098, 5.959], [4.957, 0.007, 6.06], [5.346, 5.989, 5.51], [6.513, 0.741, 8.429], [1.21, 9.049, 8.092], [5.143, 7.518, 6.12], [9.977, 2.309, 6.428], [7.222, 6.61, 10.232], [7.536, 8.477, 13.792], [0.812, 4.914, 13.129], [9.336, 6.486, 6.143], [7.905, 10.429, 8.448], [3.625, 0.897, 10.681], [2.366, 6.455, 7.337], [0.948, 1.643, 6.093], [5.348, 2.32, 12.134], [5.978, 1.376, 9.81], [7.331, 5.355, 7.208], [6.979, 10.214, 11.937], [8.602, 1.874, 5.619], [4.197, 3.46, 9.889], [1.222, 7.476, 7.883], [6.362, 3.542, 5.559], [3.753, 7.246, 6.983], [2.174, 0.802, 6.773], [5.911, 6.389, 11.146], [5.979, 4.816, 6.489], [10.334, 9.829, 8.368], [5.356, 10.391, 7.658], [4.13, 4.898, 9.085], [1.809, 9.721, 6.745], [2.612, 3.151, 12.297], [-0.237, 4.659, 14.436], [3.577, 0.885, 5.953], [8.972, 0.876, 10.358], [6.153, 5.154, 12.101], [6.369, 8.939, 12.84], [8.545, 7.534, 8.338], [7.056, 6.134, 22.51], [1.855, 5.037, 17.192], [1.804, 7.254, 22.806], [8.89, 2.069, 20.664], [5.163, 7.628, 20.712], [8.806, 2.002, 22.808], [7.159, 10.16, 18.427], [7.054, 8.661, 22.318], [0.616, 8.58, 12.057], [3.554, 4.67, 23.906], [3.546, 3.413, 22.323], [5.304, 8.626, 24.269], [1.804, 2.005, 22.808], [3.487, 0.526, 19.297], [5.306, 7.252, 22.801], [3.553, 9.919, 23.904], [1.807, 5.82, 24.336], [3.534, 2.972, 18.207], [5.293, 2.348, 20.577], [0.051, 8.66, 22.32], [5.618, 0.85, 18.73], [1.991, 2.999, 16.87], [-0.085, 0.92, 19.845], [5.307, 5.818, 24.33], [0.052, 3.411, 22.325], [2.898, 7.702, 13.434], [8.278, 6.079, 19.08], [5.305, 2.002, 22.806], [8.805, 3.375, 24.278], [1.802, 8.627, 24.276], [5.304, 0.566, 24.333], [1.805, 0.568, 24.334], [3.554, 0.888, 22.514], [7.054, 3.41, 22.322], [1.652, 7.591, 16.44], [3.767, 9.071, 20.315], [7.227, 8.941, 20.103], [0.265, 4.058, 20.206], [3.3, 2.566, 20.097], [0.149, 2.69, 18.614], [3.674, 8.502, 18.416], [0.054, 9.916, 23.905], [7.055, 9.915, 23.903], [8.805, 0.565, 24.334], [6.948, 7.532, 18.716], [1.953, 7.782, 20.636], [6.571, 4.947, 19.282], [0.256, 6.346, 17.239], [1.013, 9.915, 19.049], [7.055, 0.886, 22.516], [0.086, 8.257, 19.93], [2.933, 10.058, 17.346], [8.804, 8.624, 24.272], [7.182, 3.332, 20.207], [2.236, 4.286, 20.199], [7.056, 4.668, 23.903], [1.513, 1.824, 20.731], [8.804, 5.818, 24.332], [6.919, 2.35, 18.484], [0.055, 4.667, 23.909], [8.746, 7.401, 20.666], [5.303, 3.378, 24.274], [0.175, 5.925, 19.33], [0.055, 0.884, 22.515], [0.057, 6.132, 22.516], [1.803, 3.377, 24.28], [8.806, 7.251, 22.803], [3.546, 8.662, 22.32], [9.187, 9.852, 20.221], [3.554, 6.136, 22.515], [1.711, 1.041, 16.694], [5.571, 10.126, 20.401], [2.72, 5.862, 15.158], [6.754, 8.556, 16.393], [8.555, 2.871, 16.604], [0.271, 9.016, 14.604], [8.796, 4.588, 20.394], [8.901, 5.325, 17.311], [5.026, 9.51, 13.639], [1.848, 7.294, 11.336], [-0.04, 6.111, 15.128], [0.398, 3.53, 15.421], [4.521, 7.435, 15.37], [9.738, 7.871, 18.088], [7.643, 3.469, 12.074], [8.79, 4.178, 13.974], [3.519, 1.62, 13.878], [4.774, 10.8, 16.979], [4.069, 5.902, 18.965], [3.22, 3.358, 15.335]]}, "run_times": ["melt and quench of 2 cells with the learned potential PET-MAD, 64 runs (162 atoms): 2,928 to 5,736 s each on 4 vCPUs (AMD EPYC, Intel Xeon).", "r²SCAN relaxation, 128 runs (162 atoms): 255 to 2,929 s each on 16 vCPUs (AMD EPYC, Intel Xeon).", "HSE06 single point, 4 runs (162 atoms): 498 to 577 s each on 16 vCPUs (AMD EPYC)."]}